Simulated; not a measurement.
{"formula": "Ti6IrGa3", "space_group": "P2_1/m", "property": "Bader charges", "method": {"name": "r²SCAN, with Bader's analysis of the density", "program": "our DFT code", "known_error": "In our tests on over 100 crystals, our DFT code's and VASP's mean charges of an element differed by 0.01 e in the median, and by about 0.3 e at most, in perchlorates, where our DFT code's match a calculation with all the electrons."}, "notes": ["Sites are numbered by element in the order of the structure's list, and are given only where an element's atoms differ by 0.05 e or more.", "A Bader charge is not an oxidation state: in a salt it's usually smaller, and in an alloy it also counts how the atoms share the space.", "Our own script averages the atoms' charges, and gives any maximum of the density on a bond between two like atoms of a non-metal or metalloid to those atoms.", "Electrons between the atoms, as in an electride, count as an atom's unless the density has a maximum there.", "The values leave out spin–orbit coupling.", "The remaining notes are on the crystal's structure and ground state.", "r²SCAN can give a metal moments that are too large, or that the real one lacks, and can choose the wrong order."], "values": {"mean_charges_e": {"Ti": 0.99, "Ir": -2.24, "Ga": -1.23}, "charges_of_unlike_sites_e": {"Ti1": 0.92, "Ti2": 1.18, "Ti3": 0.65, "Ti4": 0.99, "Ti5": 1.17, "Ti6": 1.01, "Ga1": -1.09, "Ga2": -1.49, "Ga3": -1.1}, "mean_basin_volumes_Å3": {"Ti": 11.8, "Ir": 24.9, "Ga": 20.1}}, "structure": {"cell": {"a": 7.616, "b": 4.506, "c": 9.594, "beta": 108.47}, "sites": [["Ti", "2e", 0.0403, 0.25, 0.4162], ["Ti", "2e", 0.2528, 0.25, 0.0087], ["Ti", "2e", 0.3468, 0.25, 0.3063], ["Ti", "2e", 0.4314, 0.25, 0.6134], ["Ti", "2e", 0.6493, 0.25, 0.2038], ["Ti", "2e", 0.843, 0.25, 0.8153], ["Ir", "2e", 0.5476, 0.25, 0.9018], ["Ga", "2e", 0.1384, 0.25, 0.7141], ["Ga", "2e", 0.725, 0.25, 0.5195], ["Ga", "2e", 0.9627, 0.25, 0.12]], "relaxed_in": "r²SCAN", "starting_structure": "a calculated one from the Alexandria database"}, "ground_state": {"method": "r²SCAN", "program": "our DFT code", "energy_above_hull_meV_per_atom": 71, "magnetic_order": "ferrimagnetic"}, "run_times": {"this_property": ["Our DFT code, r²SCAN single point with Bader charges (20 atoms, 288 k-points, spin-polarised): 5.7 min on 16 vCPUs (Intel Xeon)."]}}